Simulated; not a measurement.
{"formula": "Ti3Cu3O", "space_group": "Fd-3m", "property": "dilute substitutional solute", "of": {"solute": "In"}, "method": {"name": "r²SCAN supercell, relaxed in a fixed cell and corrected for its strain", "program": "dft", "known_error": "In pure non-magnetic metals, plain r²SCAN missed 22 measured heats of solution by 0.13 eV on average and up to 0.5, 32 changes of volume by 0.6 Å³ and up to 3.8, with transition metals' the worst, and 18 bindings with a vacancy by 0.07 eV and up to 0.2, and all three heats at saturation were 0.3 to 0.7 eV too high; no compound was checked; no magnet was checked in this functional."}, "notes": ["One atom of In took the place of one of Cu or Ti or O in a ferromagnetic supercell of 112 atoms that repeats every 11.2 Å, and the atoms were relaxed in the fixed cell. Each of four unlike sites was calculated.", "An element's sites are numbered in the order in which the structure lists them.", "The remaining notes are on the crystal's structure and ground state.", "r²SCAN binds monovalent Cu in oxides too weakly against divalent Cu and the metal, by about 0.1 eV for each Cu atom in our test against measurement. So it makes Cu₂O unstable against CuO and Cu, though the real one is stable."], "caution": "Some of these results are doubtful; see the notes after them.", "structure": {"origin_choice": 2, "cell": {"a": 11.167}, "sites": [["Ti", "48f", 0.4389, 0.125, 0.125], ["Cu", "16c", 0, 0, 0], ["Cu", "32e", 0.2087, 0.2087, 0.2087], ["O", "16d", 0.5, 0.5, 0.5]], "relaxed_in": "r²SCAN", "starting_structure": "a measured one from the Crystallography Open Database"}, "values": {"replaces": "Cu", "site": ["Cu", "16c", 0, 0, 0], "heat_of_solution_from_its_element_eV": 0.04, "chemical_potential_of_the_replaced_atom_for_that_heat_from_its_element_eV": -0.02, "heat_of_solution_at_saturation_eV": 0.36, "change_of_volume_Å3_per_solute_atom": 9.3}, "ground_state": {"method": "r²SCAN", "program": "dft", "energy_above_hull_meV_per_atom": 5, "magnetic_order": "ferromagnetic"}, "notes_on_the_results": {"notes": ["Its heat of solution on Cu1 is 0.04 eV, counted from tetragonal In (space group I4/mmm). That is for the growth of the host that favours the solute most, with a chemical potential, counted from the element at 0 K, of −0.02 eV for Cu, in equilibrium with solid TiCu₄ from the Materials Project, solid TiO from the Materials Project and solid Ti₄Cu₂O from the Materials Project. The heat would be 0.24 eV on Cu2, 1.13 eV on Ti and 3.40 eV on O, in the growth that favours each. At saturation the heat on Cu1 is 0.36 eV, with chemical potentials, counted from the elements at 0 K, of −0.32 eV for In and −0.02 eV for Cu, in equilibrium with solid TiCu₄ from the Materials Project, solid TiO from the Materials Project, solid Ti₄Cu₂O from the Materials Project and solid Ti₂Cu₂In (structure by analogy). That heat depends on how stable solid Ti₂Cu₂In really is, for which only a predicted structure was used. The higher the heat at saturation, the less dissolves.", "With the In on Cu1, relaxing moves the nearest atoms: 6 Cu by 0.11 Å outwards; 6 Ti by 0.07 Å outwards. The In stays on the site, and as nearest neighbours has 6 Cu at 2.53 Å and 6 Ti at 2.96 Å. By the cell's stress and the host's bulk modulus, each atom of In would swell the crystal by 9.3 Å³, or 75% of a mean atom's volume. For the fixed cell's strain, 0.02 eV has been taken off its energy there. For a large misfit, larger cells changed the heats by up to 0.2 eV in our three tests, and may change them by more. The In has next to no moment. It leaves the crystal's net moment as it is.", "On Cu2 the In would change the volume by +9.1 Å³, and has 6 Cu at 2.51 to 2.66 Å and 6 Ti at 2.78 to 2.97 Å. On Ti it would change the volume by +5.5 Å³, and has 2 O at 2.48 Å, 6 Cu at 2.63 to 2.74 Å and 4 Ti at 2.96 Å. On O it would change the volume by +19.6 Å³, ends 1.06 Å off the site, and has 9 Ti at 2.50 to 2.96 Å and 3 Cu at 2.98 Å.", "No site between the atoms was calculated. Each cell was relaxed again after the In had been pushed 0.3 Å off its place, so that no symmetry could hold it. That lowered the cell's energy by 1.57 eV for the lone In on O, and the results above are for that form. A lower form may still have been missed. Zero-point motion and the entropy of vibrations are left out.", "The remaining notes are on the crystal's structure and ground state.", "DFT often gives a metal weak moments that the real one lacks, so this one's may not be real."]}, "run_times": {"this_property": ["Choice of a supercell, 2 runs: 1 s each on 16 vCPUs (AMD EPYC).", "r²SCAN single point (28 atoms, 432 k-points, spin-polarised): 24 s on 16 vCPUs (AMD EPYC).", "r²SCAN single point, 6 runs (spin-polarised): from 27 s (28 atoms, 432 k-points) to 13 min (112 atoms, 108 k-points) on 16 vCPUs (AMD EPYC), summing to 33 min.", "r²SCAN single point (112 atoms, 108 k-points, spin-polarised): 18 min on 32 vCPUs (Intel Xeon).", "r²SCAN relaxation in a fixed cell, 13 runs (112 atoms, 3×3×3 k-mesh, spin-polarised): from 2.0 min (4 steps) to 19 min (11 steps) on 16 vCPUs (AMD EPYC), summing to 96 min.", "Together these used 44 vCPU-hours.", "Its runs, timed or not, include those on the perfect crystal, but not any shared ones behind its elements' energies and its competing phases."]}}